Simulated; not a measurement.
{"formula": "NH4(HF)4F", "space_group": "I4_1/a", "property": "electric field gradients and quadrupole couplings", "method": {"name": "r²SCAN+rVV10", "program": "dft", "known_error": "In our tests on 74 crystals, 83 quadrupole couplings of various elements lay typically 10% from the measured ones, and within 25% four times in five, though small ones can be far off."}, "notes": ["The gradients are for atoms at rest. Vzz is the tensor's principal value of largest size. A coupling is the size of eQVzz/h, for the isotope's tabulated quadrupole moment Q (Stone, IAEA, INDC(NDS)-0833, 2021). A site's number counts its element's sites in the structure's order.", "Our tests had no ²H, and no ¹⁴N in a molecule. Where water or a CH₃, NH₃ or NH₄ group turns, a measured coupling is an average, and can be far smaller.", "The remaining notes are on the crystal's structure and ground state.", "In a crystal of molecules, the gap in r²SCAN+rVV10 was typically 35 to 45% narrower than by G₀W₀ in our tests."], "structure": {"origin_choice": 2, "cell": {"a": 6.221, "c": 13.113}, "sites": [["N", "4a", 0, 0.25, 0.125], ["H", "16f", 0.0973, 0.1566, 0.1697], ["H", "16f", 0.1265, 0.1097, 0.6912], ["F", "4b", 0, 0.25, 0.625], ["F", "16f", 0.2091, 0.0144, 0.735]], "relaxed_in": "r²SCAN+rVV10", "starting_structure": "a measured one from the Crystallography Open Database"}, "values": {"sites": {"N": {"Vzz_1e21_V_per_m2": -0.115, "asymmetry": 0.0, "Vzz_axis": "along c", "isotope": "14N", "quadrupole_coupling_size_MHz": 0.057, "highest_NQR_line_MHz": 0.043}, "H1": {"Vzz_1e21_V_per_m2": 3.0, "asymmetry": 0.01, "isotope": "2H", "quadrupole_coupling_size_MHz": 0.207, "highest_NQR_line_MHz": 0.156}, "H2": {"Vzz_1e21_V_per_m2": 2.8, "asymmetry": 0.01, "isotope": "2H", "quadrupole_coupling_size_MHz": 0.193, "highest_NQR_line_MHz": 0.146}, "F1": {"Vzz_1e21_V_per_m2": 0.42, "asymmetry": 0.0}, "F2": {"Vzz_1e21_V_per_m2": 19.3, "asymmetry": 0.09}}}, "ground_state": {"method": "r²SCAN+rVV10", "program": "dft", "energy_above_hull_meV_per_atom": 3, "magnetic_order": "none"}, "notes_on_the_results": {"notes": ["By Löwdin's projections, N's p orbital along the axis of Vzz holds 1.41 electrons, and the two across it 1.41 each on average. These counts move charge from anions to cations, so they compare only between sites with like neighbours, and to about 0.03 electron. In our tests an imbalance of under 0.2 electron followed the gradient poorly.", "The remaining notes are on the crystal's structure and ground state.", "Its volume ends 9% smaller than in the measured structure from which it began. The calculation leaves out thermal and zero-point expansion."]}, "run_times": {"this_property": ["r²SCAN+rVV10 single point with electric field gradients (28 atoms, 144 k-points): 6 s on 16 vCPUs (AMD EPYC).", "r²SCAN+rVV10 single point (28 atoms, 144 k-points): 8 s on 16 vCPUs (AMD EPYC).", "Together these used 3.7 vCPU-minutes."]}}